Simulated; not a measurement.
{"material": "amorphous Ta₁O₂.₁₄N₀.₂₄ on InAs", "family": "amorphous insulators on silicon, germanium and other cubic channels", "design": {"channel": "InAs", "host": "Ta", "guest": null, "share": 0.5, "nitrogen": 0.1}, "what": "one periodic stack of amorphous Ta₁O₂.₁₄N₀.₂₄ and InAs(001), with two interfaces", "formula": "In48Ta44As40N12O104", "method": "A stack is periodic, with two abrupt interfaces on InAs(001), and has no native oxide, interlayer, hydrogen or fixed charge. Both of the channel's faces end in In. The insulator has just enough extra anions to take the electrons of the faces' cut bonds. The insulator was melted and quenched between the faces by the learned potential PET-MAD, with every mass set to 25 u, under restraints that keep the channel whole, its back bonds free of anions, the anions apart and the film unpolarised. Then r²SCAN relaxed it for up to about eight steps at one k-point, with the channel's inner planes held, and lined up the two sides by the potentials at their atoms. The insulator's edges are medians over 6 cells of the glass alone, which PET-MAD quenched and r²SCAN relaxed. They are from PBE0 with 1/ε∞ of exact exchange, in one snapshot of PET-MAD's zero-point and 300 K vibrations. The channel's edges are HSE06's at r²SCAN's lattice, with the valence edge raised as spin–orbit coupling raises r²SCAN's. The code is our DFT code, but for the channel's lattice and spin–orbit shift and the glass's ε∞, which are VASP's.", "check_against_measurements": {"summary": "This method failed its check, against internal photoemission from one group on 12 channels and photoemission from seven groups on silicon. Between channels, a change in the insulator's conduction edge over the channel's valence edge was 0.68 eV off (root mean square), where 0.5 was allowed and predicting no change gives 0.70. A change of insulator was 0.69 eV off for electrons, against 0.64, and 0.87 for holes, against 0.92. Without silica, both were about twice as far off as predicting no change. Against internal photoemission, the conduction edges of insulators other than silica lay 0.5 eV too low on silicon, on average, and 0.5 eV too high on germanium. Barriers for holes were 0.7 eV too high on average, and Al₂O₃'s and HfO₂'s on silicon 0.9 to 2.3 eV too high. Nine of the alloy channels weren't compared, SiGe among them. The channel's gap, which the barrier for electrons subtracts, is unchecked, as are the density, the permittivity and the bonds.", "properties": {}}, "caveats": ["The potential feels no long-range field, and it sets where the ions near the interface end up, and so the interface's dipole. Melting eight pairs again in r²SCAN moved their mean barriers by up to 0.7 eV, and the standard errors leave that out.", "A stack has a gap if r²SCAN gives it over 0.3 eV at its one k-point. The others are averaged in, and the mean is unsound if they are the majority.", "By our own rule, a cell is partly crystallised if its cations' strongest Bragg peak is over half a perfect crystal's. Glassy ones have 0.15 to 0.4 of it, and some lie between.", "The hybrid's gaps of these glasses can miss those of real films by about 2 eV either way. Silica's is 9.9 eV against a measured 8.9 (Afanas'ev and Stesmans, 2000)."], "this_stack": {"electron_barrier_ev": 2.538, "hole_barrier_ev": 2.006, "r2scan_gap_at_one_k_point_ev": 1.289}, "mean_of_all_stacks": {"electron_barrier_ev": 2.483, "hole_barrier_ev": 2.064, "percent_with_a_gap": 100.0}, "partly_crystallised": false, "strongest_bragg_peak_of_the_cations": 0.208, "mean_atom_of_the_channel_faces": {"bonds_to_insulator_anions": 2.375, "bonds_to_insulator_cations": 0.062, "bonds_along_the_face": 0.0, "share_with_under_four_bonds": 0.0}, "largest_force_left_ev_angstrom": 0.065, "quench_ps": 13.8, "structure_from_learned_potential": {"lattice_angstrom": [[12.219, 0.0, 0.0], [0.0, 12.219, 0.0], [0.0, 0.0, 32.984]], "sites_fractional": [["In", 0.9905, 0.9913, 0.4555], ["In", 0.2498, 0.2392, 0.4689], ["In", 0.9897, 0.4842, 0.4585], ["In", 0.1985, 0.7299, 0.4721], ["In", 0.5137, 0.0242, 0.4604], ["In", 0.7456, 0.2663, 0.4622], ["In", 0.5419, 0.5286, 0.4664], ["In", 0.7491, 0.7714, 0.4588], ["As", 0.1345, 0.3721, 0.4178], ["As", 0.3654, 0.1225, 0.416], ["As", 0.1216, 0.8656, 0.4153], ["As", 0.3654, 0.626, 0.4266], ["As", 0.6263, 0.3881, 0.4133], ["As", 0.8738, 0.1376, 0.4179], ["As", 0.624, 0.8906, 0.4125], ["As", 0.8684, 0.6267, 0.4176], ["In", 0.0046, 0.2545, 0.3705], ["In", 0.247, 0.9952, 0.3695], ["In", 0.9951, 0.7451, 0.3693], ["In", 0.2552, 0.5056, 0.3724], ["In", 0.4979, 0.2519, 0.3713], ["In", 0.7565, 0.0084, 0.369], ["In", 0.4915, 0.7485, 0.374], ["In", 0.7519, 0.5038, 0.368], ["As", 0.125, 0.125, 0.3241], ["As", 0.375, 0.375, 0.3241], ["As", 0.125, 0.625, 0.3241], ["As", 0.375, 0.875, 0.3241], ["As", 0.625, 0.125, 0.3241], ["As", 0.875, 0.375, 0.3241], ["As", 0.625, 0.625, 0.3241], ["As", 0.875, 0.875, 0.3241], ["In", 0.0, 0.0, 0.2778], ["In", 0.25, 0.25, 0.2778], ["In", 0.0, 0.5, 0.2778], ["In", 0.25, 0.75, 0.2778], ["In", 0.5, 0.0, 0.2778], ["In", 0.75, 0.25, 0.2778], ["In", 0.5, 0.5, 0.2778], ["In", 0.75, 0.75, 0.2778], ["As", 0.125, 0.375, 0.2315], ["As", 0.375, 0.125, 0.2315], ["As", 0.125, 0.875, 0.2315], ["As", 0.375, 0.625, 0.2315], ["As", 0.625, 0.375, 0.2315], ["As", 0.875, 0.125, 0.2315], ["As", 0.625, 0.875, 0.2315], ["As", 0.875, 0.625, 0.2315], ["In", 0.0, 0.25, 0.1852], ["In", 0.25, 0.0, 0.1852], ["In", 0.0, 0.75, 0.1852], ["In", 0.25, 0.5, 0.1852], ["In", 0.5, 0.25, 0.1852], ["In", 0.75, 0.0, 0.1852], ["In", 0.5, 0.75, 0.1852], ["In", 0.75, 0.5, 0.1852], ["As", 0.125, 0.125, 0.1389], ["As", 0.375, 0.375, 0.1389], ["As", 0.125, 0.625, 0.1389], ["As", 0.375, 0.875, 0.1389], ["As", 0.625, 0.125, 0.1389], ["As", 0.875, 0.375, 0.1389], ["As", 0.625, 0.625, 0.1389], ["As", 0.875, 0.875, 0.1389], ["In", 0.0019, 0.0027, 0.092], ["In", 0.2459, 0.2507, 0.0917], ["In", 0.9934, 0.5104, 0.0927], ["In", 0.2394, 0.7573, 0.0933], ["In", 0.4895, 0.0094, 0.0926], ["In", 0.7473, 0.2524, 0.0948], ["In", 0.5015, 0.4993, 0.0949], ["In", 0.7374, 0.7587, 0.092], ["As", 0.1139, 0.377, 0.049], ["As", 0.3701, 0.1295, 0.0396], ["As", 0.1224, 0.8816, 0.042], ["As", 0.3656, 0.6193, 0.0548], ["As", 0.6211, 0.3722, 0.048], ["As", 0.8655, 0.1258, 0.0484], ["As", 0.5979, 0.8756, 0.0472], ["As", 0.8664, 0.6389, 0.0453], ["In", 0.9557, 0.281, 0.0068], ["In", 0.259, 0.9917, 0.9915], ["In", 0.9594, 0.7918, 0.9985], ["In", 0.2695, 0.4767, 0.0074], ["In", 0.5097, 0.2513, 0.9964], ["In", 0.7274, 0.0049, 0.007], ["In", 0.4468, 0.7602, 0.0033], ["In", 0.7475, 0.4977, 0.0051], ["O", 0.0145, 0.7352, 0.7303], ["O", 0.7715, 0.2859, 0.7047], ["O", 0.4834, 0.7006, 0.6674], ["Ta", 0.6223, 0.3352, 0.6206], ["O", 0.587, 0.178, 0.4757], ["O", 0.8385, 0.9906, 0.8296], ["O", 0.2988, 0.2537, 0.6553], ["Ta", 0.1397, 0.9583, 0.5484], ["O", 0.4413, 0.5194, 0.9142], ["O", 0.5804, 0.3855, 0.8086], ["O", 0.1784, 0.9176, 0.7139], ["O", 0.9158, 0.5251, 0.5483], ["O", 0.3327, 0.7852, 0.7275], ["O", 0.5897, 0.6537, 0.6053], ["Ta", 0.414, 0.155, 0.6623], ["Ta", 0.3689, 0.6585, 0.8578], ["O", 0.8575, 0.5867, 0.7337], ["O", 0.818, 0.5227, 0.8748], ["Ta", 0.9415, 0.339, 0.8061], ["O", 0.431, 0.6943, 0.5501], ["O", 0.0516, 0.4395, 0.8185], ["Ta", 0.5634, 0.5324, 0.7841], ["O", 0.1664, 0.8194, 0.7876], ["Ta", 0.4453, 0.7212, 0.6088], ["O", 0.496, 0.3983, 0.5017], ["O", 0.4054, 0.3976, 0.9828], ["O", 0.3149, 0.6387, 0.6163], ["O", 0.0512, 0.7121, 0.9551], ["Ta", 0.7699, 0.6613, 0.8513], ["O", 0.797, 0.4762, 0.6691], ["N", 0.1212, 0.9208, 0.6137], ["O", 0.5681, 0.6695, 0.9746], ["N", 0.1934, 0.4942, 0.9477], ["O", 0.6931, 0.5939, 0.808], ["Ta", 0.048, 0.2508, 0.7276], ["O", 0.8159, 0.7472, 0.9001], ["O", 0.5343, 0.249, 0.6602], ["O", 0.9362, 0.251, 0.5675], ["O", 0.5249, 0.8575, 0.5824], ["Ta", 0.7688, 0.8734, 0.8021], ["O", 0.8631, 0.7512, 0.8171], ["O", 0.8709, 0.3878, 0.4877], ["Ta", 0.2764, 0.0424, 0.7296], ["Ta", 0.5745, 0.5888, 0.9277], ["O", 0.6069, 0.1833, 0.7646], ["O", 0.2097, 0.607, 0.744], ["O", 0.9477, 0.3696, 0.7422], ["O", 0.692, 0.5366, 0.5064], ["Ta", 0.9639, 0.8591, 0.6178], ["Ta", 0.1629, 0.7587, 0.7367], ["O", 0.1353, 0.3158, 0.8736], ["O", 0.4059, 0.9066, 0.9632], ["N", 0.7218, 0.4555, 0.5921], ["Ta", 0.8342, 0.1438, 0.5888], ["O", 0.6544, 0.4749, 0.738], ["Ta", 0.092, 0.2554, 0.5638], ["O", 0.2659, 0.3779, 0.7843], ["O", 0.651, 0.9711, 0.779], ["N", 0.4298, 0.0977, 0.7187], ["Ta", 0.8106, 0.1542, 0.6778], ["O", 0.7666, 0.0448, 0.9031], ["O", 0.1547, 0.8124, 0.5276], ["Ta", 0.2255, 0.8933, 0.6529], ["Ta", 0.8598, 0.7286, 0.7098], ["N", 0.3578, 0.7653, 0.8197], ["O", 0.3078, 0.4584, 0.6808], ["O", 0.5848, 0.4648, 0.653], ["Ta", 0.1867, 0.6554, 0.9419], ["O", 0.115, 0.5116, 0.65], ["Ta", 0.3905, 0.3634, 0.9227], ["Ta", 0.0097, 0.6439, 0.5452], ["Ta", 0.4472, 0.9911, 0.5662], ["O", 0.1333, 0.2849, 0.5118], ["N", 0.0187, 0.7152, 0.6028], ["O", 0.8557, 0.9103, 0.4809], ["O", 0.5495, 0.6796, 0.7562], ["O", 0.6292, 0.8703, 0.9253], ["O", 0.8846, 0.3085, 0.861], ["O", 0.338, 0.3697, 0.8679], ["O", 0.9264, 0.8361, 0.6717], ["O", 0.2476, 0.5558, 0.8417], ["O", 0.428, 0.4997, 0.7516], ["Ta", 0.6917, 0.5629, 0.6348], ["O", 0.9769, 0.9413, 0.5589], ["Ta", 0.8371, 0.4039, 0.9128], ["O", 0.5678, 0.6994, 0.4764], ["O", 0.313, 0.9932, 0.7831], ["O", 0.0421, 0.2334, 0.7873], ["O", 0.4749, 0.5721, 0.8304], ["O", 0.5283, 0.3075, 0.5787], ["O", 0.2368, 0.7072, 0.8928], ["Ta", 0.4783, 0.7628, 0.7181], ["O", 0.4554, 0.7425, 0.8997], ["O", 0.1753, 0.7458, 0.6687], ["O", 0.0512, 0.244, 0.9579], ["Ta", 0.1862, 0.3659, 0.6579], ["N", 0.7407, 0.2246, 0.6246], ["O", 0.0642, 0.272, 0.6679], ["O", 0.1656, 0.3494, 0.5993], ["N", 0.6749, 0.1941, 0.8542], ["O", 0.9534, 0.9116, 0.9082], ["O", 0.1062, 0.0309, 0.4999], ["O", 0.5315, 0.1041, 0.5487], ["O", 0.8577, 0.3948, 0.9759], ["O", 0.7927, 0.3867, 0.789], ["O", 0.6363, 0.6457, 0.8832], ["Ta", 0.2761, 0.8942, 0.8254], ["O", 0.6429, 0.1246, 0.973], ["O", 0.7854, 0.8198, 0.745], ["O", 0.5372, 0.903, 0.7152], ["Ta", 0.7879, 0.8862, 0.921], ["Ta", 0.5168, 0.2578, 0.5208], ["Ta", 0.5357, 0.7847, 0.5228], ["Ta", 0.7763, 0.4426, 0.5341], ["O", 0.0737, 0.6154, 0.491], ["O", 0.6919, 0.4917, 0.9417], ["Ta", 0.4773, 0.8996, 0.9118], ["O", 0.9863, 0.4302, 0.9172], ["O", 0.937, 0.1482, 0.713], ["O", 0.267, 0.2803, 0.9383], ["N", 0.5146, 0.2694, 0.9277], ["O", 0.7613, 0.6834, 0.6677], ["Ta", 0.586, 0.0457, 0.7364], ["O", 0.2956, 0.9881, 0.5566], ["O", 0.4494, 0.0597, 0.6205], ["Ta", 0.0654, 0.0028, 0.8975], ["O", 0.1315, 0.1178, 0.5751], ["O", 0.7599, 0.2691, 0.9202], ["O", 0.1465, 0.942, 0.8558], ["O", 0.2791, 0.0395, 0.6688], ["Ta", 0.8279, 0.8914, 0.5396], ["O", 0.1465, 0.5792, 0.568], ["O", 0.3679, 0.9344, 0.8714], ["O", 0.6762, 0.8114, 0.8381], ["O", 0.7033, 0.3031, 0.5253], ["O", 0.1821, 0.1551, 0.7353], ["Ta", 0.6797, 0.2696, 0.8032], ["O", 0.3721, 0.2182, 0.5119], ["O", 0.2853, 0.7135, 0.9781], ["Ta", 0.1567, 0.6329, 0.621], ["O", 0.693, 0.8191, 0.5238], ["Ta", 0.2117, 0.4121, 0.8348], ["O", 0.9064, 0.7487, 0.5291], ["Ta", 0.2842, 0.4754, 0.7366], ["Ta", 0.7976, 0.4407, 0.7238], ["O", 0.6965, 0.0628, 0.6973], ["O", 0.1575, 0.0139, 0.9423], ["Ta", 0.6298, 0.1646, 0.9149], ["O", 0.3535, 0.8489, 0.6264], ["Ta", 0.1231, 0.3503, 0.9284], ["N", 0.4682, 0.9159, 0.508], ["O", 0.9806, 0.1216, 0.8796], ["O", 0.7775, 0.0407, 0.5508], ["N", 0.89, 0.0699, 0.6332], ["O", 0.1612, 0.3719, 0.7195], ["Ta", 0.8311, 0.1339, 0.8565], ["N", 0.8255, 0.8855, 0.9763], ["O", 0.8196, 0.8473, 0.5956], ["O", 0.5333, 0.0459, 0.9024], ["O", 0.832, 0.1907, 0.8013]]}, "structure_after_r2scan": {"lattice_angstrom": [[12.219, 0.0, 0.0], [0.0, 12.219, 0.0], [0.0, 0.0, 32.984]], "sites_fractional": [["In", 0.0134, 0.9911, 0.4539], ["In", 0.2389, 0.1966, 0.4744], ["In", 0.0037, 0.4752, 0.4577], ["In", 0.2174, 0.724, 0.4699], ["In", 0.5203, 0.0177, 0.4601], ["In", 0.7531, 0.2578, 0.4627], ["In", 0.5596, 0.5213, 0.4682], ["In", 0.7628, 0.7699, 0.4555], ["As", 0.1456, 0.3588, 0.4186], ["As", 0.3693, 0.1184, 0.4169], ["As", 0.1341, 0.8585, 0.4134], ["As", 0.3764, 0.6182, 0.427], ["As", 0.6343, 0.3819, 0.4134], ["As", 0.8838, 0.1331, 0.4184], ["As", 0.6313, 0.8878, 0.4113], ["As", 0.8787, 0.6211, 0.418], ["In", 0.0073, 0.2578, 0.3707], ["In", 0.2501, 0.9967, 0.3692], ["In", 0.9966, 0.7457, 0.3694], ["In", 0.2547, 0.5029, 0.3735], ["In", 0.4984, 0.2527, 0.3724], ["In", 0.7605, 0.0109, 0.3691], ["In", 0.493, 0.747, 0.3745], ["In", 0.7546, 0.5051, 0.3685], ["As", 0.125, 0.125, 0.3241], ["As", 0.375, 0.375, 0.3241], ["As", 0.125, 0.625, 0.3241], ["As", 0.375, 0.875, 0.3241], ["As", 0.625, 0.125, 0.3241], ["As", 0.875, 0.375, 0.3241], ["As", 0.625, 0.625, 0.3241], ["As", 0.875, 0.875, 0.3241], ["In", 0.0, 0.0, 0.2778], ["In", 0.25, 0.25, 0.2778], ["In", 0.0, 0.5, 0.2778], ["In", 0.25, 0.75, 0.2778], ["In", 0.5, 0.0, 0.2778], ["In", 0.75, 0.25, 0.2778], ["In", 0.5, 0.5, 0.2778], ["In", 0.75, 0.75, 0.2778], ["As", 0.125, 0.375, 0.2315], ["As", 0.375, 0.125, 0.2315], ["As", 0.125, 0.875, 0.2315], ["As", 0.375, 0.625, 0.2315], ["As", 0.625, 0.375, 0.2315], ["As", 0.875, 0.125, 0.2315], ["As", 0.625, 0.875, 0.2315], ["As", 0.875, 0.625, 0.2315], ["In", 0.0, 0.25, 0.1852], ["In", 0.25, 0.0, 0.1852], ["In", 0.0, 0.75, 0.1852], ["In", 0.25, 0.5, 0.1852], ["In", 0.5, 0.25, 0.1852], ["In", 0.75, 0.0, 0.1852], ["In", 0.5, 0.75, 0.1852], ["In", 0.75, 0.5, 0.1852], ["As", 0.125, 0.125, 0.1389], ["As", 0.375, 0.375, 0.1389], ["As", 0.125, 0.625, 0.1389], ["As", 0.375, 0.875, 0.1389], ["As", 0.625, 0.125, 0.1389], ["As", 0.875, 0.375, 0.1389], ["As", 0.625, 0.625, 0.1389], ["As", 0.875, 0.875, 0.1389], ["In", 0.008, 0.9964, 0.0915], ["In", 0.251, 0.2455, 0.0912], ["In", 0.9986, 0.505, 0.0923], ["In", 0.2437, 0.7527, 0.0926], ["In", 0.4953, 0.0033, 0.0917], ["In", 0.7538, 0.2462, 0.0944], ["In", 0.5068, 0.4946, 0.0945], ["In", 0.7436, 0.752, 0.0909], ["As", 0.1221, 0.3738, 0.048], ["As", 0.3783, 0.1247, 0.0385], ["As", 0.1292, 0.8758, 0.04], ["As", 0.3707, 0.6141, 0.054], ["As", 0.6297, 0.3677, 0.0476], ["As", 0.8732, 0.1197, 0.0479], ["As", 0.6033, 0.8674, 0.046], ["As", 0.8731, 0.63, 0.0435], ["In", 0.9705, 0.2693, 0.0053], ["In", 0.2719, 0.9833, 0.9904], ["In", 0.9703, 0.7786, 0.9959], ["In", 0.2841, 0.4668, 0.0061], ["In", 0.525, 0.2421, 0.9959], ["In", 0.7363, 0.9962, 0.0069], ["In", 0.456, 0.7481, 0.0009], ["In", 0.7591, 0.4843, 0.0026], ["O", 0.0442, 0.7147, 0.7232], ["O", 0.7927, 0.2751, 0.7021], ["O", 0.5194, 0.7075, 0.6644], ["Ta", 0.6351, 0.3276, 0.6195], ["O", 0.5925, 0.1724, 0.4757], ["O", 0.856, 0.9804, 0.8342], ["O", 0.3212, 0.2356, 0.6503], ["Ta", 0.1658, 0.9615, 0.5461], ["O", 0.4549, 0.5086, 0.9104], ["O", 0.6045, 0.3734, 0.808], ["O", 0.2196, 0.8942, 0.7108], ["O", 0.9379, 0.5083, 0.547], ["O", 0.3586, 0.7413, 0.7267], ["O", 0.6187, 0.6402, 0.6023], ["Ta", 0.4401, 0.1431, 0.6614], ["Ta", 0.3861, 0.6421, 0.8567], ["O", 0.8801, 0.5755, 0.7328], ["O", 0.8384, 0.5122, 0.8769], ["Ta", 0.9652, 0.3187, 0.8025], ["O", 0.46, 0.6819, 0.5474], ["O", 0.0762, 0.4165, 0.816], ["Ta", 0.5883, 0.5193, 0.784], ["O", 0.1869, 0.7997, 0.7836], ["Ta", 0.4773, 0.709, 0.6058], ["O", 0.5096, 0.389, 0.5017], ["O", 0.4229, 0.3923, 0.9815], ["O", 0.3478, 0.6249, 0.6148], ["O", 0.0631, 0.6929, 0.954], ["Ta", 0.7902, 0.6512, 0.8524], ["O", 0.8239, 0.4655, 0.6681], ["N", 0.1463, 0.9143, 0.6099], ["O", 0.5779, 0.6548, 0.9738], ["N", 0.2125, 0.4767, 0.9453], ["O", 0.7174, 0.5783, 0.8093], ["Ta", 0.0698, 0.2322, 0.7233], ["O", 0.8323, 0.7346, 0.9023], ["O", 0.5515, 0.2468, 0.6612], ["O", 0.9442, 0.2586, 0.5679], ["O", 0.5567, 0.8445, 0.5804], ["Ta", 0.7977, 0.8645, 0.8036], ["O", 0.8884, 0.7389, 0.82], ["O", 0.8822, 0.3791, 0.485], ["Ta", 0.303, 0.0269, 0.7279], ["Ta", 0.5881, 0.5753, 0.9267], ["O", 0.6287, 0.1711, 0.7637], ["O", 0.2258, 0.5816, 0.7421], ["O", 0.971, 0.3529, 0.7398], ["O", 0.7074, 0.5215, 0.5081], ["Ta", 0.992, 0.8444, 0.615], ["Ta", 0.1921, 0.7362, 0.7335], ["O", 0.1565, 0.2964, 0.873], ["O", 0.4172, 0.8958, 0.9615], ["N", 0.7419, 0.4416, 0.5923], ["Ta", 0.8449, 0.1435, 0.5852], ["O", 0.6786, 0.4609, 0.7371], ["Ta", 0.1011, 0.2576, 0.5644], ["O", 0.2903, 0.3509, 0.783], ["O", 0.6829, 0.9597, 0.7772], ["N", 0.4521, 0.0911, 0.7182], ["Ta", 0.8245, 0.1437, 0.6746], ["O", 0.7773, 0.0322, 0.9045], ["O", 0.1904, 0.8246, 0.5214], ["Ta", 0.2538, 0.8827, 0.6482], ["Ta", 0.888, 0.7169, 0.7087], ["N", 0.3742, 0.75, 0.8187], ["O", 0.337, 0.4354, 0.6813], ["O", 0.6067, 0.459, 0.6529], ["Ta", 0.1983, 0.638, 0.9393], ["O", 0.1488, 0.5009, 0.6483], ["Ta", 0.4093, 0.3521, 0.9222], ["Ta", 0.0294, 0.6285, 0.5438], ["Ta", 0.4694, 0.9789, 0.5679], ["O", 0.1363, 0.2886, 0.5122], ["N", 0.0459, 0.7008, 0.601], ["O", 0.8825, 0.9004, 0.4777], ["O", 0.5852, 0.6624, 0.7534], ["O", 0.6406, 0.8593, 0.9239], ["O", 0.9058, 0.3006, 0.8593], ["O", 0.3594, 0.3484, 0.8672], ["O", 0.9534, 0.8265, 0.6684], ["O", 0.2721, 0.5337, 0.8373], ["O", 0.4499, 0.4881, 0.7526], ["Ta", 0.7176, 0.5506, 0.6347], ["O", 0.0063, 0.9333, 0.5529], ["Ta", 0.8611, 0.3871, 0.9109], ["O", 0.591, 0.6917, 0.4742], ["O", 0.3301, 0.9762, 0.7819], ["O", 0.0608, 0.2104, 0.783], ["O", 0.4977, 0.5637, 0.8287], ["O", 0.5383, 0.3007, 0.5784], ["O", 0.2481, 0.6829, 0.8892], ["Ta", 0.505, 0.7461, 0.7181], ["O", 0.467, 0.7315, 0.8985], ["O", 0.2056, 0.735, 0.6634], ["O", 0.0714, 0.2273, 0.9582], ["Ta", 0.2138, 0.3503, 0.6561], ["N", 0.7476, 0.2125, 0.6233], ["O", 0.0885, 0.2579, 0.664], ["O", 0.1896, 0.3445, 0.5975], ["N", 0.6865, 0.1828, 0.8538], ["O", 0.9681, 0.8999, 0.9112], ["O", 0.1438, 0.0443, 0.4949], ["O", 0.5445, 0.0954, 0.5485], ["O", 0.8682, 0.3784, 0.9732], ["O", 0.8164, 0.3698, 0.7865], ["O", 0.654, 0.636, 0.8835], ["Ta", 0.2898, 0.8777, 0.824], ["O", 0.6545, 0.118, 0.9728], ["O", 0.8235, 0.8102, 0.7459], ["O", 0.5411, 0.8933, 0.7215], ["Ta", 0.8006, 0.8744, 0.9213], ["Ta", 0.5194, 0.2484, 0.5209], ["Ta", 0.5609, 0.7782, 0.5213], ["Ta", 0.7953, 0.4276, 0.5342], ["O", 0.0919, 0.6098, 0.4892], ["O", 0.7012, 0.4747, 0.9407], ["Ta", 0.4894, 0.8876, 0.9106], ["O", 0.0078, 0.4131, 0.9169], ["O", 0.9551, 0.1354, 0.7082], ["O", 0.2889, 0.2635, 0.9386], ["N", 0.537, 0.2639, 0.9274], ["O", 0.7882, 0.6734, 0.6666], ["Ta", 0.6091, 0.0334, 0.7365], ["O", 0.3187, 0.9951, 0.5583], ["O", 0.4886, 0.0433, 0.6225], ["Ta", 0.0808, 0.9862, 0.8965], ["O", 0.1395, 0.117, 0.5712], ["O", 0.7966, 0.2372, 0.9157], ["O", 0.1578, 0.9214, 0.8537], ["O", 0.3095, 0.0238, 0.6666], ["Ta", 0.856, 0.885, 0.5363], ["O", 0.1742, 0.5745, 0.5641], ["O", 0.3834, 0.9225, 0.8687], ["O", 0.699, 0.7987, 0.8367], ["O", 0.7238, 0.2872, 0.5267], ["O", 0.1988, 0.1324, 0.7303], ["Ta", 0.7015, 0.2556, 0.8027], ["O", 0.3764, 0.2094, 0.5128], ["O", 0.2988, 0.6984, 0.9735], ["Ta", 0.1887, 0.6197, 0.6182], ["O", 0.7189, 0.8149, 0.5197], ["Ta", 0.2353, 0.3899, 0.8332], ["O", 0.9318, 0.7374, 0.5282], ["Ta", 0.3084, 0.4541, 0.7367], ["Ta", 0.8214, 0.4288, 0.723], ["O", 0.7125, 0.0486, 0.6951], ["O", 0.1766, 0.0002, 0.9394], ["Ta", 0.6433, 0.1499, 0.9138], ["O", 0.3769, 0.841, 0.6175], ["Ta", 0.1456, 0.3303, 0.9278], ["N", 0.4864, 0.9068, 0.5083], ["O", 0.9998, 0.1101, 0.8811], ["O", 0.8036, 0.0327, 0.5468], ["N", 0.9068, 0.0716, 0.6283], ["O", 0.1836, 0.3529, 0.7174], ["Ta", 0.8484, 0.1322, 0.8619], ["N", 0.8336, 0.8751, 0.9767], ["O", 0.8489, 0.8396, 0.5925], ["O", 0.5439, 0.0373, 0.9018], ["O", 0.8528, 0.1765, 0.8047]]}, "definitions": "The barrier for holes is the channel's valence edge less the insulator's, and that for electrons is the insulator's conduction edge less the channel's. By our own rule, the glass's valence edge passes over one filled level for every 20 anions, which in oxides usually puts it 0.2 to 0.7 eV under the highest, and with nitrogen can put it further. Its conduction edge passes over up to as many empty levels that are spread over fewer than ten atoms.", "run_times": ["r²SCAN and HSE06 on the channel's crystal in our DFT code (8 atoms): 52 s on 16 vCPUs (AMD EPYC).", "melt, quench and vibrations of the glass with PET-MAD, 6 runs (98 atoms): 808 to 2,066 s each on 4 vCPUs (AMD EPYC, Intel Xeon).", "r²SCAN relaxation of the glass in our DFT code, 6 runs (98 atoms): 106 to 384 s each on 16 vCPUs (AMD EPYC).", "levels of the glass in our DFT code, once with HSE06 and twice with dielectric-dependent PBE0, 6 runs (98 atoms): 179 to 394 s each on 16 vCPUs (AMD EPYC).", "melt and quench of the insulator on the channel with PET-MAD, 10 runs (248 atoms): 438 to 1,393 s each on 16 vCPUs (AMD EPYC, Intel Xeon).", "r²SCAN relaxation of the stack in our DFT code, 10 runs (248 atoms): 301 to 1,187 s each on 16 vCPUs (AMD EPYC, Intel Xeon)."]}